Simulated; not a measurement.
{"formula": "HfCoPtZn", "space_group": "F-43m", "property": "magnetic moments under pressure", "method": {"name": "r²SCAN, from cells of slightly less and more volume with the shape and atoms relaxed, at 0 K", "program": "dft", "known_error": "In our tests of r²SCAN on three strongly magnetic metals, the net moment's fall with pressure was within 12% of the measured one in two of them, but three times too small in YFe₂, and in 29 crystals whose d ln m/d ln V was 1 or more, another meta-GGA found no magnetic order in half, and typically differed by a factor of two in the rest."}, "notes": ["The values leave out spin–orbit coupling.", "The remaining notes are on the crystal's structure and ground state.", "r²SCAN puts the magnetic metals Cr, Fe and Co too low in energy beside many of their compounds, so one that has been made can seem unstable, most of all where that element is among its competing phases.", "r²SCAN can give a metal moments that are too large, or that the real one lacks, and can choose the wrong order."], "caution": "The crystal's structure or ground state is in some doubt; see the notes after the results.", "values": {"log_moment_slope_with_log_volume": 0.91, "hydrostatic_bulk_modulus_GPa": 174}, "structure": {"cell": {"a": 6.23}, "sites": [["Hf", "4a", 0, 0, 0], ["Co", "4c", 0.25, 0.25, 0.25], ["Pt", "4d", 0.75, 0.75, 0.75], ["Zn", "4b", 0.5, 0.5, 0.5]], "relaxed_in": "r²SCAN", "starting_structure": "a calculated one from the Alexandria database"}, "ground_state": {"method": "r²SCAN", "program": "dft", "energy_above_hull_meV_per_atom": 27, "magnetic_order": "antiferromagnetic"}, "notes_on_the_results": {"notes": ["With 2% less and more volume (steps of 0.02 in ln V), and the shape and atoms relaxed, in the same magnetic order, the pressure changes by +3.65 and −3.32 GPa, which is a bulk modulus of 174 GPa.", "The integral of the spin density's size, which is 0.50 μB per atom, changes by −1.84% when squeezed and by +1.80% when stretched, so d ln m/d ln V is 0.91.", "The remaining notes are on the crystal's structure and ground state.", "The crystal's relaxation moved far from the starting structure.", "The crystal's relaxation began in space group I-4m2 with 4 atoms in the primitive cell, and ended within 0.03 Å of the higher symmetry of space group F-43m."]}, "run_times": {"this_property": ["r²SCAN relaxation in a fixed cell, 7 runs (8 atoms, 720 k-points, spin-polarised, 1 step): 19 to 43 s each on 16 vCPUs, summing to 3.3 min."]}}